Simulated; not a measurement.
{"film": "amorphous In–Ga–Zn oxide (In:Ga:Zn = 5:1:6)", "defect": "one H in an oxygen vacancy", "method": "Plane-wave PAW DFT in VASP 6.6.1, with the potentials In_d, Ga_d_GW, Zn, O and H, at 450 eV, in a periodic amorphous cell of about 72 metal atoms, made self-consistent at the one k-point (¼, ¼, ¼). Each run begins with a rough one in PBEsol, which in a charged cell gives a BRMIX warning, as it starts from neutral atoms. Every run is a single point at a structure that r²SCAN relaxed in our DFT code, in a cell that a learned potential had quenched. A defect's structure is a minimum from a search about one site. It needn't be the lowest there, nor its charge the stable one. The cell has one defect for about 100 O, and a uniform background cancels any charge. Its O are matched to the perfect film's by the least movement, which also names any vacant site, and a distance from the defect is from the nearest of that site and its H. r²SCAN and LAK are meta-GGAs, and HSE06 is a screened hybrid. A shift is a core electron's binding energy, as XPS sees it, less its element's mean in the perfect cell. An initial-state shift has no hole, and is that of the depth of r²SCAN's 1s level, for the metals too. A shift with the hole comes from the cost in total energy of taking an electron from one atom's O 1s, In 3d, Ga 2p or Zn 2p shell and out of the cell, while the valence electrons relax, without spin, and the atoms and the other core electrons are held. That cost less the 1s level's depth is set against its mean over eight O, or two atoms of that metal, drawn at random from the perfect cell, and the difference is added to the initial-state shift. A defect's cell is aligned with the perfect one on the levels of the half of the atoms that lie furthest from the defect. The atoms described are any hydroxyl's O, the nearest metal to any H on metal and, where electrons are trapped, the nearby metal or pair of metals whose spheres gain most s electrons in r²SCAN. Beside an H, those must also match the metals that hold the electrons in our DFT code. If that leaves no O or no metal, the most changed one is added, which is that within 4 Å whose 1s level the defect moves most, up or down. In, Ga and Zn count as bonded to O within 2.65, 2.35 and 2.5 Å, and to H within 2.45, 2.2 and 2.25, and H to O within 1.3.", "film's_making": "The film is modelled by 7 cubic, periodic and stoichiometric cells of 162 atoms, with no surface and no hydrogen of their own. A learned potential cooled each from a melt, at 10 K/ps from 1,900 to 700 K, at no pressure. 1 more of this film's cells was dropped for beginning to crystallise. r²SCAN relaxed the cells to zero pressure, though a cube keeps a shear stress of about 1 GPa, and aged them: it put a vacancy (neutral, and +2) or a proton at each O, or a hydride beside each metal atom, relaxed, undid that and relaxed again, and kept any form that was over 0.04 eV lower with no O–O or metal–metal bond. A wider search can still find lower ones. A sputtered or ALD film isn't made so, and its structure may differ.", "known_errors": "An initial-state shift can have the wrong sign beside a defect: in our first 450 or so defects, r²SCAN's hole added 0.4 to 1.0 eV at a hydroxyl, and took 0.3 to 1.0 eV from a metal with trapped electrons, 0.2 ± 0.1 from a hydride's metal and 0.1 ± 0.2 from an O beside a vacancy. Beside a charged defect that was alone, with no free carriers, the shifts would be roughly 0.2 eV higher for each positive charge and lower for each negative one, which can be 100% of them, and that isn't added. The few drawn atoms leave the zero of the shifts with a hole unsure by about 0.04 eV, or 8% of a shift of 0.5 eV. In five defects' cells, a cutoff of 600 eV or four k-points moved r²SCAN's shifts by at most 0.01 eV, or 2% of their mean size. Between gases, such shifts were within about 5% of those of PySCF with all electrons, though each metal had only two or three gases. No larger cell was tried, and no second code has repeated a film.", "lab_check": "Against hydroxyls' measured O 1s shifts in eight crystalline hydroxides and oxyhydroxides, r²SCAN's were 14% (0.16 eV) off on average, mostly too small, which passes our bar of 25%. LAK's and HSE06's were 12% off. In amorphous InGaZnO₄, ZnGa₂O₄ and ZnAl₂O₄, seven separations of O 1s from a metal's line, less the same in that metal's own oxide, were 92% (0.23 eV) off in r²SCAN, which misses that bar, though the sources themselves scatter by 0.1 to 0.3 eV. The shifts of metal–metal bonds in GaSe and InSe had the right sign and were 33% too small, but are too few for a test. No shift at a vacancy or a hydride was checked.", "series": "XPS shifts: single H atoms in oxygen vacancies in amorphous In–Ga–Zn oxide (In:Ga:Zn = 5:1:6)", "cell": {"name": "cell 1, site 138", "atoms_with_no_defect": "In30 Ga6 Zn36 O90", "side_Å": 12.66, "film's_density_g/cm³": 6.14}, "charge": "+1", "hydrogen_is": "H on metal", "metals_about_the_vacant_site_in_the_perfect_film": "InGaZn", "atoms_within_4_Å_of_the_defect_or_described_below,_by_their_numbers_in_this_cell,_xyz_in_Å": "the vacant site: 0.27 -0.10 0.19; H 161: 0.00 0.00 0.00; Ga 30: 0.40 0.67 -1.44; Zn 37: -1.55 -0.99 0.27; In 14: 2.23 0.30 1.67; O 123: 2.63 -1.27 0.44; O 106: 0.54 0.46 2.81; O 156: -0.97 0.07 -2.57; O 124: 2.22 0.90 -1.66; O 160: 0.05 2.53 -1.35; O 93: -1.21 -2.48 -0.89; O 105: -3.01 0.09 -0.37; O 154: 1.97 2.34 1.41; Zn 38: -0.64 -0.95 3.20; O 84: -1.94 -1.70 2.03; Zn 53: -1.39 -1.90 -2.70; Zn 48: -2.85 0.98 -2.05; Zn 44: -1.70 3.33 -0.24; In 21: 3.60 -0.80 -1.40; In 20: 1.79 3.38 -0.39; O 158: 2.14 -2.13 -2.53; In 2: 0.10 -3.94 -0.34", "atoms": [{"line": "O 1s of atom 158", "is": "the most changed O within 4 Å", "neighbours_(and_how_many_O_each_metal_has)": "Ga at 1.84 Å (4 O), In at 2.13 Å (6 O), In at 2.27 Å (6 O)", "from_the_defect_Å": 3.88, "in_the_perfect_film": "Ga at 1.85 Å (4 O), In at 2.15 Å (6 O), In at 2.25 Å (6 O)", "moved_from_there_Å": 0.04, "initial-state_shift_in_r²SCAN_eV": 0.08, "of_which_the_change_from_the_perfect_film_eV": -0.17, "shift_with_the_hole_eV": {"r²SCAN": 0.11, "LAK": 0.16, "HSE06": 0.13}}, {"line": "Ga 2p of atom 30", "is": "the nearest metal to an H on metal", "neighbours": "O at 1.84, 1.88 and 1.89 Å; H at 1.64 Å; nearest metal Zn at 3.08 Å", "from_the_defect_Å": 1.64, "in_the_perfect_film": "O at 1.81, 1.85, 1.88 and 1.90 Å; nearest metal Zn at 3.08 Å", "moved_from_there_Å": 0.08, "initial-state_shift_in_r²SCAN_eV": 0.66, "of_which_the_change_from_the_perfect_film_eV": 0.55, "shift_with_the_hole_eV": {"r²SCAN": 0.5, "LAK": 0.51, "HSE06": 0.54}}], "other_atoms_within_4_Å": {"columns": "the atom (and its neighbours), its distance from the defect in Å, its initial-state shift in r²SCAN, and the change in that from the perfect film, in eV", "rows": ["Zn 37 (3 O and 1 H, was 4 O) 1.86 0.44 0.76", "In 14 (4 O, was 5 O) 2.49 -0.12 0.15", "O 123 (In3, was In4) 2.65 -0.14 -0.13", "O 106 (In2Zn) 2.70 -0.23 0.01", "O 156 (GaZn3) 2.75 0.72 -0.06", "O 124 (InGaZn) 2.86 0.30 0.08", "O 160 (InGa2Zn) 2.87 0.83 0.03", "O 93 (InZn2) 2.90 0.05 -0.01", "O 105 (InZn3) 3.04 0.19 0.11", "O 154 (In3, was In4) 3.22 -0.15 0.02", "Zn 38 (3 O) 3.27 0.48 -0.13", "O 84 (Zn4) 3.29 0.33 0.10", "Zn 53 (4 O) 3.58 0.11 -0.02", "Zn 48 (4 O) 3.64 0.09 -0.06", "Zn 44 (4 O) 3.74 0.15 -0.06", "In 21 (6 O) 3.76 0.01 -0.05", "In 20 (5 O) 3.85 0.27 0.01", "In 2 (4 O) 3.88 -0.11 -0.14"]}, "initial-state_shifts_in_r²SCAN_of_the_cell's_89_O": {"mean_change_from_the_perfect_film_of_the_10_within_4_Å_eV": 0.0, "greatest_eV": {"here": 0.98, "at_the_same_sites_in_the_perfect_film": 1.07}, "number_over_+0.8_eV": {"here": 2, "at_the_same_sites_in_the_perfect_film": 1}}, "rough_addition_to_the_shifts_beside_the_defect_if_it_were_alone,_with_no_background_or_free_carriers,_as_a_point_charge_in_the_film's_calculated_static_permittivity_eV": 0.19, "mean_seconds_for_one_hole_on_16_vCPUs,_with_the_last_two_starting_from_r²SCAN's_orbitals": {"the start in PBEsol": 229, "r²SCAN": 416, "LAK": 524, "HSE06": 2644}, "run_times": ["r²SCAN ground state, with core levels and field gradients, in VASP, 2 runs (162 atoms): 440 to 756 s each on 16 vCPUs (AMD EPYC, Intel Xeon).", "single points with a core hole in r²SCAN, then LAK, then HSE06, in VASP, 2 runs (162 atoms): 3,475 to 4,153 s each on 16 vCPUs (AMD EPYC, Intel Xeon).", "LAK ground state, with core levels and field gradients, in VASP (162 atoms): 543 s on 16 vCPUs (Intel Xeon).", "HSE06 ground state, with core levels and field gradients, in VASP (162 atoms): 2,702 s on 16 vCPUs (AMD EPYC)."]}